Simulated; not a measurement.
{"subject": "Segregation of Ti to the coincidence interface of Ir(111) with two sheets of graphene", "series": ["Guests at the coincidence interface of Ir(111) with two sheets of graphene, in which the guest changes", "Ti at the interfaces of Ir (fcc), in which the other material or the faces that meet changes"], "method": "Plane-wave PAW r²SCAN+rVV10, at a cutoff of 570 eV, with no spin–orbit coupling, zero-point energy or entropy. The periodic cell has 142 sites and one guest for every 0.83 nm² of the interface, 9.8 Å from its images. Its size is fixed, and its second interface, whose atoms are held, is 14.4 Å away across the Ir. The learned potential PET-MAD proposed forms at the interface from 25 starts. r²SCAN+rVV10 relaxed 6 of those forms, mostly the likeliest to be lowest. The perfect crystal, in a cell of 108 sites, was searched likewise. The starts had the guest both on sites and in holes, and an atom that it replaces goes to the perfect crystal. A guest beside a vacancy wasn't tried, and a large one may lie lower there. Nor was it tried on the sites of the C or inside that, where it may lie lower. Relaxations ran to 0.015 eV/Å, looser than the program's default, on 6 k-points with a Gaussian smearing of 0.25 eV. Each energy is a single point on 36 k-points, at a smearing of 0.15 eV, with a search for lower electronic states, extrapolated to no smearing. In those the program solves a few k-points and interpolates to the rest, which isn't its default, and the search's trials take a coarser mesh. The other cells' meshes are about as dense. The other methods are such single points on r²SCAN+rVV10's lowest structures, scaled to their own volume of Ir: rev-vdW-DF2 (390 eV, lengths × 1.0068) and RPBE+D4 (390 eV, lengths × 0.9969). Neighbours are an element's atoms up to 1.25 times as far as its nearest. A segregation energy is a form's energy less that of the guest's lowest form in the perfect crystal, so a negative one means that the interface binds it. Whether the guest would dissolve or precipitate isn't tested.", "known_errors": "In our tests on 6 cases at interfaces, twice the area moved the lowest segregation energy by 0.04 eV on average (8% of the mean size, and at most 0.11 eV), and the change in the work of separation by 0.07 eV on average (8% of the mean size, and at most 0.18 eV). Harder searches on other potentials found a form over 0.05 eV lower, in the bulk or at the interface, in none of 20 random cases, and on the faces in 4 of 20. None of those tests had a compound wire or SiO2. ", "lab_check": "Too few measurements could be compared to pass or fail our segregation energies at interfaces. Against the only one, a loosely measured enthalpy at Al's interface with Al₂O₃, r²SCAN bound the guest too weakly, by 57% of the measured size.", "clean_interface": {"method": "r²SCAN+rVV10", "surface_cells_of_wire_and_partner": [13, 16], "angle_between_their_shortest_lattice_vectors_deg": 13.9, "wire_strain_percent": 0, "partner_principal_strains_percent": [-0.5, -0.5], "wire_thickness_A": 14.4, "partner_thickness_A": 6.8, "wire_atoms_in_a_full_layer": 13, "wire_atoms_added_at_the_interface": 0, "wires_outer_layers": [{"atoms": 13, "spacing_from_the_partners_first_layer_A": 3.46}], "pairs_across_the_interface": {"Ir-C": {"shortest_A": 3.44}}, "work_of_separation_J_m2": 0.58, "work_of_parting_one_layer_within_the_wire_J_m2": 6.01, "found_by": "learned potentials' searches over translations and the number of the wire's atoms, with the lowest forms relaxed in r²SCAN+rVV10. The orientation and termination were chosen, and the interface was kept sharp."}, "in_the_perfect_crystal": [{"form": "in place of Ir", "r²SCAN+rVV10": {"site_without_the_guest": {"neighbours": "12 Ir at a mean 2.71 Å", "Voronoi_volume_A3": 14.1}, "guest_to_neighbours_A": {"Ir": [2.7, 2.7, 2.7, 2.7, 2.7, 2.7, 2.7, 2.7, 2.7, 2.7, 2.7, 2.7]}, "guest_Voronoi_volume_A3": 13.9, "largest_move_of_the_host_A": 0.02, "guest_Bader_charge_e": 1.61, "guest_Hirshfeld_moment_muB": 0.0}, "rev-vdW-DF2": {"guest_Hirshfeld_moment_muB": 0.0}, "RPBE+D4": {"guest_Hirshfeld_moment_muB": 0.0}}], "at_the_interface": [{"form": "in place of Ir, 3.9 Å from the plane (the tightest site)", "such_places_per_nm2": 3.63, "r²SCAN+rVV10": {"site_without_the_guest": {"neighbours": "12 Ir at a mean 2.70 Å", "Voronoi_volume_A3": 13.9}, "guest_to_neighbours_A": {"Ir": [2.61, 2.61, 2.61, 2.69, 2.69, 2.69, 2.69, 2.69, 2.69, 2.76, 2.76, 2.76]}, "guest_Voronoi_volume_A3": 13.7, "largest_move_of_the_host_A": 0.05, "guest_Bader_charge_e": 1.63, "guest_Hirshfeld_moment_muB": 0.0, "segregation_energy_eV": -0.55}, "rev-vdW-DF2": {"guest_Hirshfeld_moment_muB": 0.0}, "RPBE+D4": {"guest_Hirshfeld_moment_muB": 0.0}}, {"form": "in place of Ir, 3.9 Å from the plane", "such_places_per_nm2": 3.63, "r²SCAN+rVV10": {"site_without_the_guest": {"neighbours": "12 Ir at a mean 2.70 Å", "Voronoi_volume_A3": 13.9}, "guest_to_neighbours_A": {"Ir": [2.61, 2.61, 2.61, 2.69, 2.69, 2.69, 2.69, 2.69, 2.69, 2.75, 2.75, 2.75]}, "guest_Voronoi_volume_A3": 13.7, "largest_move_of_the_host_A": 0.06, "guest_Bader_charge_e": 1.63, "guest_Hirshfeld_moment_muB": 0.0, "segregation_energy_eV": -0.54}}, {"form": "in place of Ir, 3.9 Å from the plane", "such_places_per_nm2": 3.63, "r²SCAN+rVV10": {"site_without_the_guest": {"neighbours": "12 Ir at a mean 2.70 Å", "Voronoi_volume_A3": 13.9}, "guest_to_neighbours_A": {"Ir": [2.61, 2.61, 2.61, 2.69, 2.69, 2.69, 2.69, 2.69, 2.69, 2.75, 2.75, 2.76]}, "guest_Voronoi_volume_A3": 13.7, "largest_move_of_the_host_A": 0.05, "guest_Bader_charge_e": 1.63, "guest_Hirshfeld_moment_muB": 0.0, "segregation_energy_eV": -0.54}}, {"form": "in place of Ir, 3.9 Å from the plane", "such_places_per_nm2": 3.63, "r²SCAN+rVV10": {"site_without_the_guest": {"neighbours": "12 Ir at a mean 2.70 Å", "Voronoi_volume_A3": 13.9}, "guest_to_neighbours_A": {"Ir": [2.61, 2.61, 2.61, 2.69, 2.69, 2.69, 2.69, 2.69, 2.69, 2.75, 2.75, 2.75]}, "guest_Voronoi_volume_A3": 13.7, "largest_move_of_the_host_A": 0.05, "guest_Bader_charge_e": 1.63, "guest_Hirshfeld_moment_muB": 0.0, "segregation_energy_eV": -0.54}}, {"form": "in place of Ir, 3.9 Å from the plane", "such_places_per_nm2": 1.21, "r²SCAN+rVV10": {"site_without_the_guest": {"neighbours": "12 Ir at a mean 2.70 Å", "Voronoi_volume_A3": 13.9}, "guest_to_neighbours_A": {"Ir": [2.61, 2.61, 2.61, 2.69, 2.69, 2.69, 2.69, 2.69, 2.69, 2.75, 2.75, 2.75]}, "guest_Voronoi_volume_A3": 13.7, "largest_move_of_the_host_A": 0.07, "guest_Bader_charge_e": 1.63, "guest_Hirshfeld_moment_muB": 0.0, "segregation_energy_eV": -0.54}}, {"form": "in place of Ir, 1.7 Å from the plane (the roomiest site)", "such_places_per_nm2": 3.63, "r²SCAN+rVV10": {"site_without_the_guest": {"neighbours": "9 Ir at a mean 2.70 Å and 9 C at a mean 3.96 Å", "Voronoi_volume_A3": 17.5}, "guest_to_neighbours_A": {"Ir": [2.69, 2.69, 2.69, 2.73, 2.73, 2.74, 2.74, 2.74, 2.74], "C": [3.53, 3.6, 3.63, 3.77, 3.8, 3.87, 4.15, 4.26, 4.32]}, "guest_Voronoi_volume_A3": 17.7, "largest_move_of_the_host_A": 0.05, "guest_Bader_charge_e": 1.6, "guest_Hirshfeld_moment_muB": 0.0, "segregation_energy_eV": 0.25}}], "lowest_form": {"segregation_energy_eV": {"r²SCAN+rVV10": -0.55, "rev-vdW-DF2": -0.48, "RPBE+D4": -0.52}, "agreement": "The methods agree on the sign. In r²SCAN+rVV10, rev-vdW-DF2 and RPBE+D4 the interface binds the guest. They span 0.07 eV, or 13% of the largest."}, "cohesion": {"method": "The cell is parted between its two materials by 13 Å of vacuum, with a dipole correction, and relaxed. The change in the work of separation is the guest's energy on the faces less that in its lowest form at the interface (Rice and Wang's measure), so a positive one strengthens it and a negative one embrittles it. This is ideal brittle parting, with no plasticity, and it matters only as far as the guest gathers there. r²SCAN+rVV10 relaxed 3 of the potential's forms on the faces. The two materials stay joined at the cell's second interface.", "lab_check": "This sort missed its lab check, of the sign of a guest's effect on adhesion. With the guest in the lowest form that counted on either face, r²SCAN (in some cases r²SCAN+rVV10) had the right sign in 12 of 13 cases where it lowers a measured adhesion, and in 6 of 11 where it raises one (3 of 11 before we found values on oxides' faces unsound, and stopped counting them). With the guest kept on the wire's face those were 9 of 13 and 9 of 11. Most of the measurements are loose, and a bare face can be far more reactive than a real one.", "with_the_guest_on_the_face_of_the_wire": {"form": "in place of Ir, 2.1 Å beneath the outermost plane of the face of Ir", "r²SCAN+rVV10": {"site_without_the_guest": {"neighbours": "12 Ir at a mean 2.70 Å", "Voronoi_volume_A3": 13.9}, "guest_to_neighbours_A": {"Ir": [2.61, 2.61, 2.61, 2.69, 2.69, 2.69, 2.69, 2.69, 2.69, 2.75, 2.75, 2.76]}, "guest_Voronoi_volume_A3": 13.7, "largest_move_of_the_host_A": 0.11, "guest_Bader_charge_e": 1.63, "guest_Hirshfeld_moment_muB": 0.0, "change_in_work_function_eV": -0.07, "segregation_energy_eV": -0.54}, "rev-vdW-DF2": {"guest_Hirshfeld_moment_muB": 0.0}, "RPBE+D4": {"guest_Hirshfeld_moment_muB": 0.0}, "change_in_work_of_separation_eV_per_guest": {"r²SCAN+rVV10": 0.0, "rev-vdW-DF2": 0.0, "RPBE+D4": 0.03}, "at_this_coverage": {"r²SCAN+rVV10": {"J_m2": 0.0, "percent_of_the_clean_work": 0.0}}, "agreement": "In r²SCAN+rVV10, rev-vdW-DF2 and RPBE+D4 the value is within 0.05 eV of zero."}, "with_the_guest_on_the_face_of_the_other_material": {"form": "added, 1.9 Å beyond the outermost plane of the face of C", "r²SCAN+rVV10": {"guest_to_neighbours_A": {"C": [2.36, 2.36, 2.36, 2.36, 2.36, 2.36]}, "largest_move_of_the_host_A": 0.13, "guest_Bader_charge_e": 0.81, "guest_Hirshfeld_moment_muB": 2.65, "change_in_work_function_eV": -0.98, "segregation_energy_eV": 6.22}, "rev-vdW-DF2": {"guest_Hirshfeld_moment_muB": 2.56}, "RPBE+D4": {"guest_Hirshfeld_moment_muB": 2.56}, "change_in_work_of_separation_eV_per_guest": {"r²SCAN+rVV10": 6.76, "rev-vdW-DF2": 6.73, "RPBE+D4": 6.79}, "at_this_coverage": {"r²SCAN+rVV10": {"J_m2": 1.31, "percent_of_the_clean_work": 225.7}}, "agreement": "The methods agree on the sign. In r²SCAN+rVV10, rev-vdW-DF2 and RPBE+D4 it raises the work of this parting, which isn't the easiest. They span 0.06 eV, or 1% of the largest."}}, "structure": {"about": "The lowest form at the interface, relaxed in r²SCAN+rVV10, in Å, from the guest outwards. The interface is normal to z.", "cell": [[9.488, 2.348, 0.0], [-6.777, 7.043, 0.0], [0.0, 0.0, 21.22]], "atoms": "Ti 0.00 0.00 0.00; Ir 1.34 -0.77 2.10; Ir -1.34 -0.77 2.11; Ir 0.00 1.54 2.11; Ir -1.35 -2.32 -0.07; Ir -1.34 2.33 -0.07; Ir 2.69 -0.01 -0.07; Ir 1.35 2.32 -0.07; Ir 1.33 -2.33 -0.07; Ir -2.69 0.01 -0.07; Ir 1.35 0.78 -2.27; Ir 0.00 -1.56 -2.27; Ir -1.35 0.78 -2.27; Ir 0.00 -3.11 2.10; Ir 2.70 1.56 2.10; Ir -2.70 1.56 2.10; Ir 2.70 -1.56 -2.27; Ir 0.00 3.12 -2.27; Ir -2.70 -1.56 -2.27; Ir 2.72 -3.14 2.08; Ir 1.36 3.93 2.08; Ir -4.08 -0.78 2.08; Ir -2.72 -3.14 2.09; Ir 4.08 -0.78 2.09; Ir -1.37 3.92 2.09; Ir 4.05 -2.33 -0.08; Ir -4.05 2.33 -0.08; Ir -1.36 -3.91 -2.27; Ir -2.71 3.13 -2.27; Ir 4.07 0.78 -2.27; Ir 2.71 3.13 -2.27; Ir 1.36 -3.91 -2.27; Ir -4.07 0.78 -2.27; Ir 1.35 -0.78 -4.50; Ir -1.35 -0.78 -4.50; Ir 0.00 1.56 -4.50; Ir -5.45 0.00 -0.08; Ir 5.45 0.01 -0.08; Ir 0.00 -3.14 -4.51; Ir 2.72 1.57 -4.51; Ir -2.72 1.57 -4.51; C 0.37 0.23 5.55; C -0.65 -0.75 5.55; C 0.03 1.60 5.54; C 1.72 -0.16 5.55; C -2.00 -0.36 5.54; C -0.31 -2.12 5.57; Ir -5.43 1.57 2.08; C -1.33 1.99 5.54; Ir 5.42 -1.56 -2.27; C -2.34 1.02 5.54; Ir 2.71 -3.12 -4.50; Ir -4.06 -0.78 -4.50; Ir -2.71 -3.13 -4.50; Ir 1.35 3.91 -4.50; Ir 4.06 -0.78 -4.50; Ir -1.36 3.91 -4.50; C 2.06 -1.53 5.56; C 1.05 2.58 5.54; C 1.05 -2.51 5.58; C 2.74 0.82 5.54; C 2.40 2.19 5.54; C -3.02 -1.33 5.53; C -1.33 -3.10 5.55; C -1.67 3.36 5.54; Ir 0.00 0.00 -6.70; C -2.68 -2.70 5.53; C 3.42 -1.92 5.55; C -3.70 1.41 5.56; C 0.71 3.95 5.54; C 4.10 0.43 5.53; C 1.38 -3.88 5.59; C -4.38 -0.94 5.53; C 4.43 -0.94 5.53; Ir -6.77 2.37 -0.08; Ir 6.77 -2.37 -0.08; C -0.99 -4.46 5.56; Ir -5.42 1.57 -4.50; Ir -1.36 -2.34 -6.70; Ir 2.71 0.00 -6.70; Ir 1.36 -2.34 -6.70; Ir -2.71 0.00 -6.70; Ir -1.35 2.35 -6.70; Ir 1.35 2.35 -6.71; C -4.71 0.43 5.55; C -4.04 2.78 5.58; C 3.76 -3.29 5.56; C 5.79 -1.33 5.52; Ir -4.07 2.35 -6.70; Ir 4.06 -2.35 -6.70; C -6.07 0.82 5.56; Ir -5.42 0.00 -6.70; Ir 5.42 0.00 -6.70; C 6.13 -2.70 5.53; C -6.41 2.19 5.58; C 0.34 0.20 8.89; C -1.02 0.59 8.90; C 0.68 -1.17 8.90; Ir -1.35 0.78 -8.87; Ir 0.00 -1.57 -8.87; Ir 1.36 0.79 -8.87; C 1.36 1.17 8.90; C -2.03 -0.39 8.88; C -0.34 -2.15 8.89; C -1.70 -1.76 8.87; C -1.36 1.96 8.89; C 2.03 -1.56 8.89; C 1.02 2.54 8.89; C 2.71 0.78 8.88; C -0.34 2.94 8.90; C 3.05 -0.59 8.87; Ir -2.71 -1.57 -8.87; Ir 2.71 -1.56 -8.87; Ir 0.00 3.13 -8.87; C -3.39 0.00 8.87; C 0.00 -3.52 8.90; C -2.71 2.35 8.90; C -2.71 -2.74 8.86; C 2.37 -2.93 8.90; C -3.73 1.37 8.89; C 3.73 1.76 8.87; C 2.03 3.52 8.90; Ir 4.07 0.79 -8.87; Ir -4.06 0.78 -8.87; Ir -1.36 -3.92 -8.87; Ir 1.36 -3.91 -8.87; Ir -2.71 3.13 -8.87; Ir 2.71 3.13 -8.87; Ir 6.78 -2.35 -6.70; Ir -6.78 2.35 -6.70; C 1.36 -3.91 8.91; C -4.41 -0.98 8.86; C 4.41 -0.98 8.86; C -1.02 -4.50 8.89; C 3.73 -3.32 8.89; C 4.75 -2.35 8.87; C 5.42 0.00 8.85; C -5.08 1.76 8.90; Ir 5.42 -1.56 -8.87; C -6.10 0.78 8.89; C 6.10 -2.74 8.88; C 7.12 -1.76 8.87"}, "run_times": ["r²SCAN+rVV10 stresses of the perfect crystal, for its lattice, in the DFT code (1 atoms): 8 s on 16 vCPUs (AMD EPYC).", "relaxations with the learned potential PET-MAD, which propose the guest's sites, 3 runs (108 to 142 atoms): 139 to 166 s each on 16 vCPUs (AMD EPYC).", "r²SCAN+rVV10 relaxation, 12 runs (108 to 142 atoms): 337 to 1,111 s each on 8 vCPUs (AMD EPYC, Intel Xeon).", "r²SCAN+rVV10 single point, with a search for lower electronic states, in the DFT code, 11 runs (108 to 143 atoms): 497 to 3,395 s each on 16 vCPUs (AMD EPYC, AMD EPYC 9755, Intel Xeon).", "rev-vdW-DF2 stresses of the perfect crystal, for its lattice, in the DFT code (1 atoms): 9 s on 16 vCPUs (AMD EPYC).", "rev-vdW-DF2 single point, with a search for lower electronic states, in the DFT code, 2 runs (108 to 142 atoms): 134 to 555 s each on 16 vCPUs (AMD EPYC, Intel Xeon).", "rev-vdW-DF2 single point, with a search for lower electronic states, in the DFT code, 3 runs (108 to 142 atoms): 17 to 24 s each on one H200.", "RPBE+D4 stresses of the perfect crystal, for its lattice, in the DFT code (1 atoms): 8 s on 16 vCPUs (AMD EPYC).", "RPBE+D4 single point, with a search for lower electronic states, in the DFT code, 2 runs (108 to 142 atoms): 295 to 365 s each on 16 vCPUs (Intel Xeon, Intel Xeon 6975P-C).", "RPBE+D4 single point, with a search for lower electronic states, in the DFT code, 3 runs (108 to 142 atoms): 20 to 22 s each on one H200.", "r²SCAN+rVV10 relaxation (142 atoms): 42 s on one H200.", "r²SCAN+rVV10 relaxation, 4 runs (142 to 143 atoms): 1,084 to 1,816 s each on 16 vCPUs (AMD EPYC, Intel Xeon).", "r²SCAN+rVV10 single point, with a search for lower electronic states, in the DFT code (142 atoms): 64 s on one H200.", "r²SCAN+rVV10 relaxation (143 atoms): 71 s on one H100.", "r²SCAN+rVV10 single point, with a search for lower electronic states, in the DFT code (143 atoms): 64 s on one H100.", "rev-vdW-DF2 single point, with a search for lower electronic states, in the DFT code, 2 runs (142 to 143 atoms): 25 to 29 s each on one H100.", "RPBE+D4 single point, with a search for lower electronic states, in the DFT code, 2 runs (142 to 143 atoms): 23 to 26 s each on one H100."]}